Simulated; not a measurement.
{"formula": "Sr6CrRu2O12", "space_group": "C2/m", "property": "orbital make-up of the electronic states", "method": {"name": "r²SCAN+U (U = 1 eV on Cr), with Löwdin's projections of the states", "program": "our DFT code", "known_error": "In our tests on eleven compounds of Cr to Ni, VASP's U, which acts on other orbitals than our DFT code's, gave the d states 1 to 9 points more of the valence edge, in one made the lowest empty state another band's, and moved the d states' centre up by up to 0.4 eV and the anion's p down by up to 0.6 in the five where those were compared, while another choice of orbitals often changes a share by 10 to 60% of itself."}, "notes": ["Our DFT code projects the states on free atoms' orbitals, made orthogonal by Löwdin's method, and our own script averages over energy, so counts and shares are approximate.", "A shell's centre is the mean energy of the middle 80% of its filled states, over all its element's atoms, and its marks are the means around their 10% and 90% points. Its count includes its share of the bonds, so a formally empty shell has one too.", "What a shell has below the lowest energy that is counted, as in the 2s bands of N, O and F, is left out, so its count can be short.", "Energies are from the Fermi level, and states are counted down to −12 eV. A shell may have gaps between its marks, so its centre is a mean and needn't be a level. Weight in a distant band can pull a mark far out, and the centre too.", "The U lowers the filled states of the shell that it acts on and raises the empty ones, so these figures depend on its size.", "Densities of states are of both spins, and are converged to about 5%, except beside narrow peaks and in dips. Those at the Fermi level are averaged over about 0.1 eV, so beside a steep edge they take in its tail.", "The rest of the states lies in shells that aren't named, such as most elements' outer s, or in no orbital, as between the atoms. Most metals' empty p shells aren't projected on, so their neighbours' counts and shares take in part of that weight.", "The empty d shell of Sr is projected on for the shares, and not for the counts.", "The d shell of Sr is wide enough to take in part of the neighbours' states, so its weight at the Fermi level can be too high.", "The remaining notes are on the crystal's structure and ground state.", "r²SCAN+U can choose the wrong magnetic order, or give one to a crystal that really has none."], "caution": "The crystal's structure or ground state is in some doubt; see the notes after the results.", "structure": {"cell": {"a": 16.472, "b": 5.49, "c": 6.868, "beta": 113.56}, "sites": [["Sr", "4i", 0.1152, 0, 0.7077], ["Sr", "4i", 0.2115, 0, 0.289], ["Sr", "4i", 0.4517, 0, 0.7117], ["Cr", "2a", 0, 0, 0], ["Ru", "4i", 0.3346, 0, 1.0004], ["O", "4e", 0.25, 0.25, 0], ["O", "4i", 0.0541, 0, 0.3218], ["O", "4i", 0.2804, 0, 0.6809], ["O", "4i", 0.3862, 0, 0.3186], ["O", "8j", 0.083, 0.2502, -0.0002]], "relaxed_in": "r²SCAN+U (U = 1 eV on Cr)", "starting_structure": "a guess, made by putting other elements into another crystal's structure, and relaxing or resizing it with learned potentials"}, "values": {"filled_shells": {"Cr 3d": {"electrons_per_atom": 4.1, "centre_eV": -3.32, "lower_mark_eV": -6.1, "upper_mark_eV": -1.0}, "Ru 4d": {"electrons_per_atom": 5.8, "centre_eV": -4.73, "lower_mark_eV": -7.4, "upper_mark_eV": -0.9}, "O 2p": {"electrons_per_atom": 5.1, "centre_eV": -3.76, "lower_mark_eV": -6.4, "upper_mark_eV": -1.9}}, "states_at_the_fermi_level_per_eV_per_atom": 0.34, "mean_states_per_eV_per_atom_in_ranges_from_the_fermi_level": {"−1.5 to 0 eV": 0.26, "−0.3 to 0 eV": 0.14, "0 to 0.3 eV": 0.3, "0 to 1.5 eV": 0.18}, "shares_at_the_fermi_level_percent": {"Ru 4d": 59, "O 2p": 31, "Sr 4d": 5, "Cr 3d": 3, "the rest": 2}, "states_at_the_fermi_level_per_eV_per_atom_of_its_element": {"Sr 4d": 0.054, "Cr 3d": 0.22, "Ru 4d": 2.11, "O 2p": 0.18}}, "ground_state": {"method": "r²SCAN+U", "program": "our DFT code", "energy_above_hull_meV_per_atom": 6, "magnetic_order": "ferrimagnetic", "kind_of_order_is_decided_in_this_method": false}, "notes_on_the_results": {"notes": ["Within 1.5 eV of the Fermi level the density of states, per eV and atom and averaged over about 0.1 eV, is highest (0.99) at −1.05 eV. It stays above half of that from −1.18 to −0.93 eV. Within 1.5 eV of the Fermi level it is lowest (0.002) at −0.65 eV.", "The remaining notes are on the crystal's structure and ground state.", "The magnetic order is undecided, since the lowest states are too close to rank with confidence.", "The electrons with a U may settle in several states, and this is the lowest that a search found in this cell.", "The crystal comes out as a metal with its U, which suits insulators: a U favours moments, and an order of charges or orbitals that would open a gap can be missed.", "The ground state leaves out spin–orbit coupling, which is strong on Ru, and can change or remove the moments, and with them the order and any gap."]}, "run_times": {"this_property": ["Our DFT code, r²SCAN+U single point with density of states, 2 runs (21 atoms, 294 k-points, 1,859-point k-mesh for the density of states, spin-polarised): 4.1 to 4.2 min each on 16 vCPUs (AMD EPYC).", "Of these, the runs added for the analysis of the shells (methods run: r²SCAN+U) used 66 vCPU-minutes.", "Of these, the runs added for the analysis of the Fermi level (methods run: r²SCAN+U) used 66 vCPU-minutes.", "A calculation may also rest on runs that weren't added for it."]}}